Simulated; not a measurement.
{"formula": "CaNb2O4", "space_group": "Pbcm", "property": "Seebeck coefficient against doping and temperature", "of": {"carriers": "electrons"}, "method": {"name": "Boltzmann equation at a constant relaxation time, on HSE06's bands with spin–orbit coupling, as our own script fitted them to its levels and r²SCAN's", "program": "The DFT code and BoltzTraP2 26.3.1", "known_error": "In our only tests with gaps over 1 eV in r²SCAN, on three oxides and TiCoSb, whose gaps reach 2.2 eV, it fell short of all 14 measured coefficients, typically by a third. Our checks add no k-points between the lines that a note describes, so a value can occasionally be off by several times what they show, above all where many bands cross near an edge, as in a supercell."}, "notes": ["Each mass is that of one parabolic band with as many electrons and the same conductivity or Seebeck coefficient.", "The values without an axis are for grains of all orientations side by side.", "While one sign of carrier conducts, the coefficient depends on how the relaxation time changes with energy, and not on its length. The second set of values has scattering in proportion to the density of states, which in doped crystals missed measurements by more, nearly always falling short, and sometimes had the wrong sign.", "Doping only moves the Fermi level in the static crystal's bands, which is crude at 10²¹ per cm³. Phonon drag and polarons are left out, and whether the crystal can be so doped or so heated isn't calculated.", "The remaining notes are on the crystal's structure and ground state.", "The gap in r²SCAN is typically 20 to 30% too narrow, by our tests."], "caution": "Some of these results are doubtful; see the notes after them.", "values": {"net_doping_per_cm3": [1e+18, 1e+19, 1e+20, 1e+21], "seebeck_coefficient_microvolt_per_K": {"300 K": [-609, -412, -228, -77], "600 K": [-708, -510, -314, -132], "900 K": [-758, -560, -362, -174]}, "seebeck_coefficient_with_scattering_by_density_of_states_microvolt_per_K": {"300 K": [-520, -324, -146, -53], "600 K": [-639, -441, -250, -94], "900 K": [-700, -502, -307, -129]}, "seebeck_coefficient_by_axis_microvolt_per_K": {"a": {"300 K": [-606, -409, -229, -83], "600 K": [-716, -517, -322, -143], "900 K": [-774, -575, -378, -193]}, "b": {"300 K": [-618, -421, -236, -81], "600 K": [-711, -512, -316, -128], "900 K": [-750, -551, -353, -159]}, "c": {"300 K": [-599, -402, -216, -65], "600 K": [-696, -498, -303, -129], "900 K": [-757, -558, -362, -180]}}, "conductivity_over_relaxation_time_1e18_per_ohm_m_s": {"300 K": [0.023, 0.23, 2.2, 19], "600 K": [0.019, 0.19, 1.9, 17], "900 K": [0.017, 0.17, 1.7, 15]}, "conductivity_over_relaxation_time_by_axis_1e18_per_ohm_m_s": {"a": {"300 K": [0.017, 0.17, 1.6, 14], "600 K": [0.014, 0.14, 1.4, 13], "900 K": [0.013, 0.13, 1.3, 12]}, "b": {"300 K": [0.03, 0.3, 3.0, 27], "600 K": [0.027, 0.27, 2.7, 24], "900 K": [0.023, 0.23, 2.3, 21]}, "c": {"300 K": [0.022, 0.22, 2.1, 15], "600 K": [0.017, 0.17, 1.6, 13], "900 K": [0.014, 0.14, 1.4, 13]}}, "fermi_level_above_the_conduction_band_bottom_eV": {"300 K": [-0.11, -0.05, 0.01, 0.12], "600 K": [-0.29, -0.17, -0.05, 0.11], "900 K": [-0.5, -0.32, -0.14, 0.07]}, "conductivity_mass_in_electron_masses": {"300 K": [1.2, 1.2, 1.3, 1.5], "600 K": [1.5, 1.5, 1.5, 1.7], "900 K": [1.7, 1.7, 1.7, 1.9]}, "seebeck_mass_in_electron_masses": {"300 K": [2.4, 2.5, 2.6, 2.7], "600 K": [2.6, 2.6, 2.6, 2.6], "900 K": [2.6, 2.6, 2.6, 2.5]}, "highest_power_factor_over_relaxation_time_1e10_W_per_m_K2_s": {"300 K": 15, "600 K": 31, "900 K": 46}, "doping_at_that_power_factor_per_cm3": {"300 K": 4e+20, "600 K": 6e+20, "900 K": 1e+21}, "seebeck_coefficient_at_that_power_factor_microvolt_per_K": {"300 K": -140, "600 K": -166, "900 K": -174}, "gap_of_these_bands_eV": 2.08}, "structure": {"cell": {"a": 5.058, "b": 11.898, "c": 5.844}, "sites": [["Ca", "4d", 0.1915, 0.0037, 0.25], ["Nb", "4c", 0.3439, 0.25, 0], ["Nb", "4d", 0.1597, 0.7464, 0.25], ["O", "4d", 0.4861, 0.8565, 0.25], ["O", "4d", 0.4941, 0.6402, 0.25], ["O", "8e", 0.0074, 0.1379, 0.5043]], "relaxed_in": "r²SCAN", "starting_structure": "a measured one from the Crystallography Open Database"}, "ground_state": {"method": "r²SCAN", "program": "dft", "energy_above_hull_meV_per_atom": 0, "magnetic_order": "none"}, "notes_on_the_results": {"notes": ["The bands are r²SCAN's, corrected by a fit to HSE06's own levels at 38 k-points. Near the edges the fit misses a point that is left out of it by about 5 meV, on average.", "The bands have a gap of 2.08 eV, against a gap of 1.52 eV in r²SCAN with spin–orbit coupling.", "Within 0.3 eV of their bottom, the conduction bands have minima at a point near k = (0, 0, 0.32) (2 valleys) and at the zone-boundary point k = (0, 0.5, 0) (one valley, 0.27 eV higher). Here k is in the reciprocal axes of the conventional cell. Valleys with a barrier of under 15 meV between them count as one. Where two bands cross, the interpolation can make the crossing look like a valley.", "The sums count the calculated bands' states within 1.2 eV of the band edges, with BoltzTraP2's limit on the Fermi function's argument (fd._FD_XMAX) set to 60. For the second set, our script finds the mean squared velocity at each energy in bins of 0.005 meV, on up to eight randomly shifted k-meshes.", "BoltzTraP2 interpolated the bands from 756 k-points that symmetry leaves distinct, and misses further points near the edges by about 2 meV. The crystal's lattice planes lie up to 11.9 Å apart, so each k-point near a band edge was put on a line of 16 across the zone, at right angles to those planes. As a check, the sums were repeated with lines of half as many, and with a Fourier series that is smoother from one line to the next, each time with other random shifts. That changes the given tables of Seebeck coefficients and conductivities by 5% or less, with a coefficient's size taken as at least 86 μV/K and at most 500.", "The highest power factor is sought among the dopings of 10¹⁷ to 10²¹ per cm³ that give the coefficient the carriers' own sign, and leave the Fermi level within 0.5 eV of the gap. At 900 K it is still rising at one of those limits."]}, "run_times": {"this_property": ["r²SCAN+SOC single point with band energies, 18 runs (28 atoms, 24 k-points): from 21 s (bands at 4 k-points) to 4.6 min (bands at 58 k-points) on 16 vCPUs, summing to 26 min.", "Gaussian-process model of a hybrid's correction to the bands, 3 runs: 1 to 2 s each on 4 vCPUs (AMD EPYC), summing to 5 s.", "HSE06+SOC single point with band energies, 5 runs (28 atoms, 18 k-points, bands at 6 k-points, light settings): 2.2 to 2.6 min each on 32 vCPUs (AMD EPYC), summing to 12 min.", "BoltzTraP2, band interpolation and Boltzmann transport, 3 runs (28 atoms, 18 bands): from 18 s (412 irreducible k-points) to 20 s (756 irreducible k-points) on 4 vCPUs (AMD EPYC), summing to 58 s.", "BoltzTraP2, band interpolation and search for valleys (28 atoms, 18 bands, 182 irreducible k-points): 3 s on 4 vCPUs (AMD EPYC).", "Together these used 14 vCPU-hours."]}}